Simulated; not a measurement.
{"formula": "Na2CrZr2Se6", "space_group": "C2/m", "property": "effective masses", "method": {"name": "r²SCAN without spin–orbit coupling or phonons, as the bare bands' conductivity masses, averaged over each edge's carriers at 300 K", "program": "The DFT code and BoltzTraP2 26.3.1", "known_error": "We have no test on magnets, whose masses depend strongly on the functional."}, "notes": ["A carrier's mass is the harmonic mean over directions.", "The distance to the next band is the least at one k-point, among the states within 0.1 eV of the edge.", "The moments are held in their order, which a real crystal may have lost at 300 K. Another order, even of nearly the same energy, can halve or double a heavy mass.", "The remaining notes are on the crystal's structure and ground state.", "r²SCAN can choose the wrong magnetic order, or give one to a crystal that really has none."], "caution": "Some of these results are doubtful; see the notes after them.", "structure": {"cell": {"a": 6.637, "b": 11.562, "c": 7.352, "beta": 107.33}, "sites": [["Na", "4g", 0, 0.1645, 0], ["Cr", "2c", 0, 0, 0.5], ["Zr", "4h", 0, 0.3289, 0.5], ["Se", "4i", 0.2532, 0, 0.2906], ["Se", "8j", 0.245, 0.165, 0.7211]], "relaxed_in": "r²SCAN", "starting_structure": "a calculated one from the Alexandria database"}, "values": {"electron_mass_mₑ": 1.1, "electron_masses_by_direction_mₑ": {"along b": 0.66, "normal to the bc plane": 1.1, "along c": 3.5}, "electron_density_of_states_mass_mₑ": 1.9, "effective_density_of_conduction_states_at_300_K_per_cm3": 6.4e+19, "distance_to_the_next_conduction_band_of_its_spin_eV": 0.03, "hole_mass_mₑ": 2.9, "hole_masses_by_direction_mₑ": {"along b": 2.1, "at 10° from a": 2.3, "at 10° from the normal to the ab plane": 8.1}, "hole_density_of_states_mass_mₑ": 3.5, "effective_density_of_valence_states_at_300_K_per_cm3": 1.7e+20, "distance_to_the_next_valence_band_of_its_spin_eV": 1.16}, "ground_state": {"method": "r²SCAN", "program": "dft", "energy_above_hull_meV_per_atom": 16, "magnetic_order": "antiferromagnetic"}, "notes_on_the_results": {"notes": ["The gap of these bands, 0.11 eV, is well under HSE06's, 0.87, but HSE06 can overstate the gaps of such compounds, so either may be the nearer.", "The real crystal may be a metal, without these band edges.", "The magnetic cell is twice as large as the crystal's primitive cell. That folds the bands, so the next band can be the same one, brought from another wavevector.", "The remaining notes are on the crystal's structure and ground state.", "Calculated moments can open a gap as narrow as this crystal's in one that is really a metal, as r²SCAN's do in TaSe₂, though a real gap may also be wider."]}, "run_times": {"this_property": ["r²SCAN single point with band energies, 7 runs (22 atoms, 180 k-points, spin-polarised): from 28 s (bands at 1 k-point) to 4.3 min (bands at 320 k-points) on 16 vCPUs, summing to 15 min.", "BoltzTraP2, band interpolation and Boltzmann transport (22 atoms, 14 bands, 550 irreducible k-points): 22 s on 4 vCPUs (AMD EPYC).", "Together these used 3.9 vCPU-hours."]}}